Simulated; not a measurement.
{"formula": "OsB2", "space_group": "Pmmn", "property": "relaxed structure and ground state", "method": {"name": "LAK", "program": "VASP 6.6.1", "in_general": "The crystal is relaxed with density functional theory in VASP, a plane-wave PAW code, using LAK, a meta-GGA functional, with spin. DFT starts from a learned potential's guess (PET-MAD or PET-OMat) where that lies near the starting structure, and from the starting structure too where the guess goes far. A few collinear magnetic orders are tried wherever a moment survives, and the relaxation keeps the starting symmetry unless such an order lowers it. All this is at 0 K, for perfectly ordered crystals, without zero-point energy, spin–orbit coupling, a Hubbard U or long-range dispersion forces. VASP gives the energies, forces and stresses, and our own optimiser moves the atoms and the cell, with the stress corrected for the finite cutoff."}, "structure": {"origin_choice": 2, "cell": {"a": 2.888, "b": 4.694, "c": 4.098}, "sites": [["Os", "2a", 0.25, 0.25, 0.1574], ["B", "4e", 0.25, 0.0559, 0.6375]], "relaxed_in": "LAK", "starting_structure": "a measured one from the Crystallography Open Database", "before_relaxation": {"space_group": "Pmmn", "origin_choice": 2, "cell": {"a": 2.872, "b": 4.684, "c": 4.076}, "sites": [["Os", "2a", 0.25, 0.25, 0.1535], ["B", "4e", 0.25, 0.058, 0.632]]}}, "values": {"volume_Å3_per_atom": 9.26, "density_g_per_cm3": 12.67, "formation_energy_eV_per_atom": -0.209, "band_gap_eV": 0.0, "magnetic_order": "none"}, "measured": ["Measured at an unlisted temperature: a = 2.872 Å, b = 4.684 Å and c = 4.076 Å (Acta Chemica Scandinavica, 1963; COD 1510804). The relaxed volume is 1.3% larger. In the measured cell, the relaxed fractional coordinates put every atom within 0.03 Å of its measured place."], "notes_on_the_results": {"notes": ["Relaxed OsB₂: space group Pmmn, 6 atoms in the primitive cell, 9.26 Å³ per atom, 12.67 g/cm³", "Neighbours: Os has 8 B (2 at 2.17, 4 at 2.20 and 2 at 2.32 Å) and 6 Os (2 at 2.89 and 4 at 3.04 Å). B has 3 B (1 at 1.82 and 2 at 1.91 Å) and 4 Os (1 at 2.17, 2 at 2.20 and 1 at 2.32 Å).", "Formation energy: −0.209 eV per atom, from hcp Os (space group P6_3/mmc) and α-rhombohedral B (space group R-3m).", "Magnetism: no moments. No lower state came from starting with parallel spins.", "Band gap (LAK): none, so it is a metal. The density of states at the Fermi level, averaged over about 0.1 eV, is 0.18 per eV per atom."]}, "run_times": {"this_calculation": ["VASP, LAK single point, 4 runs (6 atoms): from 31 s (400 k-points, light settings) to 86 s (400 k-points, spin-polarised, light settings) on 4 vCPUs (AMD EPYC), summing to 3.6 min.", "The learned potential PET-OMat, finite-difference Hessian to precondition DFT's relaxation, 2 runs (6 atoms): 9 s each on 4 vCPUs (AMD EPYC).", "VASP, LAK relaxation (6 atoms, 360 k-points, 4 steps): 1.9 min on 4 vCPUs (AMD EPYC).", "VASP, LAK relaxation (6 atoms, 784 k-points, 3 steps): 87 s on 16 vCPUs (Intel Xeon).", "VASP, LAK single point with band energies (6 atoms, 756 k-points, bands at 345 k-points): 1.9 min on 16 vCPUs (AMD EPYC).", "Together these used 76 vCPU-minutes."]}}